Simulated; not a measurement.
{"formula": "CsCl", "space_group": "Pm-3m", "property": "the elastic constants, and the bulk, shear and Young's moduli", "method": {"name": "small strains, starting from the crystal as relaxed in PBEsol", "program": "our DFT code", "run_in": "PBEsol", "as_run": ["Our DFT code strained the relaxed crystal, in PBEsol."], "in_general": "The cell is strained slightly along each independent direction, its atoms are relaxed, and the elastic constants are read from the stresses, in the ground state's own method and magnetic order. The moduli are Hill's means for a dense polycrystal at 0 K. They say how a perfect crystal gives at first, and nothing of when it yields or breaks. Our DFT code, VASP or ABINIT gives the forces and stresses, and our own scripts fit the constants to them. Outside our DFT code they also relax the atoms, and they correct VASP's stress for its cutoff."}, "notes": ["Our DFT code strained the relaxed crystal, in PBEsol."], "values": {"bulk_modulus_in_GPa": 19, "shear_modulus_in_GPa": 11, "Young's_modulus_in_GPa": 27}, "structure": {"cell": {"a": 4.068}, "sites": [["Cs", "1a", 0, 0, 0], ["Cl", "1b", 0.5, 0.5, 0.5]], "relaxed_in": "PBEsol", "starting_structure": "a measured one from the Crystallography Open Database"}, "notes_on_the_results": {"notes": ["Elastic constants in GPa (atoms relaxed under strains of about 1%): C₁₁ = 37.6, C₁₂ = 9.0, C₄₄ = 9.0.", "A polycrystal, by Hill's mean: bulk modulus 18.5 GPa, shear modulus 10.8 GPa, Young's modulus 27.2 GPa, Poisson's ratio 0.26."]}, "run_times": {"this_calculation": ["Our DFT code, PBEsol relaxation in a fixed cell for the elastic constants, 2 runs (2 atoms, 256 k-points, 1 step): 1 s each on 4 vCPUs (Intel Xeon)."]}}